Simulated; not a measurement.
{"formula": "Ca3Ga3Ge3O14", "space_group": "P321", "property": "magnetic ground state among collinear orders", "method": {"name": "r²SCAN", "program": "dft", "known_error": "On oxides and halides that come out as metals without a U in our tests, it told rightly whether a magnet has a net moment or is an antiferromagnet in 25 of 44, and gave moments to 32 of 38 that have no magnetic order. Its competing phases and elements may have used any of our builds. Put on one zero, their energies agreed within 0.13 meV per atom in nine of ten, but about one magnetic run in fifty ended in another state."}, "notes": ["The moments are spins alone, and a site's is that within a sphere whose radius is about 0.4 of its atom's shortest bond.", "A label such as O2 counts that element's sites, in the structure's order.", "Without a U, r²SCAN can turn an insulating oxide or halide with moments into a metal.", "r²SCAN can give a metal moments that are too large, or that the real one lacks, and can choose the wrong order."], "caution": "Some of these results are doubtful; see the notes after them.", "values": {"magnetic_order": "ferromagnetic", "kind_of_order_is_decided_in_this_method": true, "net_moment_μB_per_formula_unit": 1.0, "magnetisation_T": 0.041, "site_moments_μB": {"O2": 0.13}, "spin_polarisation_at_fermi_level_percent": -100, "whole_band_gap_of_the_insulating_spin_eV": 4.4, "list_of_orders": [{"order": "parallel spins", "energy_meV_per_magnetic_atom": 0}, {"order": "no moments", "energy_meV_per_magnetic_atom": 15.7}]}, "structure": {"cell": {"a": 8.138, "c": 4.973}, "sites": [["Ca", "3e", 0.4197, 0, 0], ["Ga", "3f", 0.7572, 0, 0.5], ["Ge", "1a", 0, 0, 0], ["Ge", "2d", "1/3", "2/3", 0.4568], ["O", "2d", "1/3", "2/3", 0.802], ["O", "6g", 0.0782, 0.2138, 0.7708], ["O", "6g", 0.1476, 0.6839, 0.3026]], "relaxed_in": "r²SCAN", "starting_structure": "a calculated one from the Materials Project"}, "ground_state": {"method": "r²SCAN", "program": "dft", "energy_above_hull_meV_per_atom": 97}, "notes_on_the_results": {"notes": ["By their coarse meshes of k-points, the list's energies can be several meV off.", "The polarisation is averaged over about 0.1 eV, and is negative since it favours the minority spin.", "This is the lowest state found from seven collinear starts. The list's distances and energies, per magnetic atom, are from rougher runs with fewer k-points, on the structure relaxed from parallel spins. With the two compared states relaxed and with the full k-points, the best other state lies 15.4 meV per magnetic atom higher. The atoms that count as magnetic here are 3/7 of the O.", "The ground state's Fermi level lies about 0.2 eV below a gap of about 3.9 eV, with 1 hole between them for every 23 atoms. A functional without exact exchange, or a high symmetry, can spread out a carrier that the real crystal traps. It is a half-metal, with its gap in the majority spin."]}}